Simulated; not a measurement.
{"material": "amorphous Fe₆₈Si₂₀B₁₂", "nominal_atomic_percent": {"B": 12.0, "Fe": 68.0, "Si": 20.0}, "how_its_cells_were_made": "The learned potential PET-OMat-S 1.0 cooled 4 melts of about 100 atoms (starting temperature 2500 to 2800 K) at 69 to 76 K/ps, with its pressure corrected to DFT's, to 45% of their starting temperature, and then to 300 K in a few ps. VASP, in r²SCAN at one k-point, with collinear spin from a ferromagnetic start, then relaxed each glass's atoms and volume at 0 K. So fast a quench leaves more disorder than a real glass has, and the composition may really crystallise or unmix.", "cell": "Number 1 of 4. One cell's values scatter about the glass's.", "atoms_in_the_cell": {"B": 12, "Fe": 68, "Si": 20}, "structure": {"method": "A learned potential's quench, relaxed in r²SCAN by VASP.", "cubic_cell_side_angstrom": 10.323, "positions_angstrom": {"B": [[8.08, 2.12, 4.74], [3.75, 6.9, 2.45], [5.55, 3.91, 5.62], [5.18, 9.29, 4.73], [9.33, 3.78, 6.93], [2.38, 4.86, 4.93], [7.71, 7.82, 8.23], [2.02, 3.13, 8.46], [4.57, 6.42, 7.62], [2.41, 8.52, 5.52], [4.66, 6.14, 9.36], [3.7, 9.38, 7.99]], "Fe": [[5.49, 4.55, 7.59], [7.65, 1.29, 0.23], [1.31, 3.2, 4.49], [1.47, 9.35, 9.63], [0.98, 4.63, 0.6], [2.93, 5.04, 8.75], [0.4, 1.8, 1.54], [7.73, 10.0, 8.6], [3.24, 8.98, 3.66], [5.96, 9.08, 2.71], [4.69, 0.94, 4.09], [3.71, 10.14, 6.07], [5.3, 5.3, 2.5], [3.26, 7.56, 8.91], [1.72, 8.78, 7.39], [0.9, 9.72, 2.74], [2.41, 6.43, 6.67], [3.83, 9.76, 9.98], [0.56, 5.59, 3.66], [7.22, 6.96, 2.59], [0.32, 4.51, 8.45], [6.21, 1.06, 2.15], [6.47, 6.99, 6.57], [1.49, 7.13, 2.19], [3.24, 5.84, 0.71], [8.6, 10.07, 2.21], [0.65, 2.38, 6.81], [4.33, 5.55, 5.59], [6.38, 3.0, 3.93], [2.78, 3.18, 0.25], [2.43, 1.5, 2.98], [5.29, 7.31, 0.73], [8.09, 4.76, 2.77], [4.92, 2.14, 6.38], [0.51, 5.04, 6.03], [5.09, 7.22, 4.03], [3.93, 3.43, 4.4], [1.14, 10.27, 5.51], [8.93, 8.52, 6.54], [5.06, 4.33, 10.26], [9.02, 0.88, 6.13], [2.57, 0.98, 8.0], [6.64, 6.2, 8.91], [0.54, 7.72, 5.12], [1.17, 6.86, 9.88], [9.8, 0.31, 10.27], [2.47, 4.41, 2.6], [7.7, 8.04, 0.23], [4.76, 1.67, 0.23], [8.35, 2.22, 2.62], [7.37, 3.37, 6.38], [5.6, 8.34, 8.65], [6.42, 9.45, 6.48], [2.79, 3.79, 6.69], [9.08, 6.23, 9.5], [7.2, 0.35, 4.38], [4.25, 7.97, 6.32], [6.7, 5.38, 4.82], [9.39, 7.79, 2.96], [6.65, 3.3, 1.32], [9.0, 3.47, 0.35], [5.2, 0.52, 8.34], [8.58, 5.91, 6.94], [9.63, 8.48, 8.85], [6.48, 2.6, 8.91], [9.14, 3.81, 4.83], [10.09, 1.44, 3.98], [8.89, 2.16, 8.32]], "Si": [[10.09, 8.44, 0.84], [2.67, 6.8, 4.28], [0.06, 0.18, 7.89], [7.15, 5.52, 0.7], [10.23, 3.69, 2.63], [8.0, 4.32, 8.6], [8.91, 6.26, 4.68], [9.43, 9.56, 4.45], [4.45, 2.97, 2.17], [4.11, 2.82, 8.55], [6.08, 9.82, 0.27], [0.34, 6.83, 7.6], [4.09, 10.32, 1.94], [6.98, 1.26, 7.01], [2.3, 0.9, 0.54], [7.24, 8.2, 4.56], [2.98, 8.22, 0.96], [0.55, 2.36, 9.57], [2.72, 1.73, 5.52], [9.61, 6.03, 1.44]]}}, "density": {"method": "The volume that VASP's r²SCAN gave after the learned potential's quench.", "known_error": "Against 31 measured amorphous metals it was 3% high on average, and its root-mean-square error in a change was 9%.", "g_per_cm3": 6.78}}